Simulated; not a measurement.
{"formula": "Pt4Cu2Ga", "space_group": "P1", "property": "plasma frequency and Fermi velocity", "method": {"name": "r²SCAN", "program": "The DFT code and BoltzTraP2 26.3.1", "known_error": "In our tests on 28 metals, its plasma frequencies missed the measured ones by 13% in the median and were mostly too high, most of all in the magnets Fe and FeSn, at 1.7 and 2.6 times the measured."}, "notes": ["BoltzTraP2 interpolated the bands from 12244 irreducible k-points. The sums over the Fermi surface are at 300 K, without spin–orbit coupling. The plasma frequency is Drude's, unscreened. All electrons are taken to have one mean free path λ, which isn't calculated. Correlations that make electrons heavier are left out."], "structure": {"cell": {"a": 5.445, "b": 6.186, "c": 7.074, "alpha": 114.17, "beta": 102.11, "gamma": 103.41}, "sites": [["Pt", "1a", 0, 0, 0], ["Pt", "1a", 0.0493, 0.5656, 0.7021], ["Pt", "1a", 0.1235, 0.1338, 0.45], ["Pt", "1a", 0.2256, 0.7287, 0.1624], ["Pt", "1a", 0.44, 0.4308, 0.2876], ["Pt", "1a", 0.5069, 0.0044, 0.0074], ["Pt", "1a", 0.5577, 0.5758, 0.726], ["Pt", "1a", 0.7704, 0.2718, 0.8442], ["Cu", "1a", 0.3467, 0.8408, 0.5712], ["Cu", "1a", 0.7247, 0.7107, 0.1531], ["Cu", "1a", 0.8414, 0.8438, 0.5686], ["Cu", "1a", 0.9365, 0.4338, 0.2816], ["Ga", "1a", 0.2821, 0.2928, 0.8709], ["Ga", "1a", 0.6342, 0.1438, 0.4288]], "relaxed_in": "r²SCAN", "starting_structure": "a calculated one from the Alexandria database"}, "values": {"plasma_frequency_eV": 3.29, "rms_fermi_velocity_1e5_m_per_s": 3.85, "resistivity_times_mean_free_path_1e-16_ohm_m2": 19.9, "lowest_plasma_frequency_eV": 2.59, "highest_plasma_frequency_eV": 3.89, "resistivity_times_mean_free_path_along_best_axis_1e-16_ohm_m2": 16.1, "resistivity_times_mean_free_path_along_worst_axis_1e-16_ohm_m2": 28.0}, "ground_state": {"method": "r²SCAN", "program": "dft", "energy_above_hull_meV_per_atom": 76, "magnetic_order": "none"}, "notes_on_the_results": {"notes": ["The plasma frequency is 3.89 eV at 16° from the normal to the ab plane, 3.25 at 20° from a and 2.59 at 2° from b, with a root mean square of 3.29. On their own k-mesh, these sums have 0.40 states per eV and atom at the Fermi level.", "The resistivity times λ is 16.1 × 10⁻¹⁶ Ω m² at 17° from [111], 19.0 at 22° from [1−1−1] and 28.0 at 8° from b, with a harmonic mean of 19.9."]}, "run_times": {"this_property": ["r²SCAN single point with band energies, 30 runs (14 atoms, 245 k-points): from 42 s (bands at 211 k-points) to 3.6 min (bands at 765 k-points) on 16 vCPUs, summing to 64 min.", "BoltzTraP2, band interpolation and Boltzmann transport, 3 runs (14 atoms): from 6 s (7 bands, 211 irreducible k-points) to 23 s (8 bands, 1,522 irreducible k-points) on 4 vCPUs (AMD EPYC), summing to 39 s.", "BoltzTraP2, band interpolation and Boltzmann transport, 2 runs (14 atoms, 8 bands): 37 s (4,285 irreducible k-points) and 7.6 min (12,244 irreducible k-points) on 32 vCPUs (Intel Xeon).", "Together these used 22 vCPU-hours."]}}